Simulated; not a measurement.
{"formula": "CdGeAs2", "space_group": "I-42d", "property": "the electronic and static permittivities, Born charges and optical vibrations at Γ", "method": {"name": "the dielectric response, starting from the crystal as relaxed in r²SCAN0", "program": "our DFT code", "as_run": ["Our DFT code calculated the response to a field and the vibrations at Γ by perturbation theory in r²SCAN0, for the relaxed crystal. The force constants come from a coarser k-mesh than usual, and are corrected by the change that r²SCAN shows between the two."], "in_general": "Perturbation theory gives the electronic permittivity and, except in most magnets, the Born charges. Where it can't take the ground state's functional, another stands in. Harmonic vibrations give the ions' part. Against measurements, r²SCAN's electronic permittivity was typically 5% off (HSE06's 2%), at worst 31% high or 66% low, and the top frequency 3%. Across 120 crystals, r²SCAN's static permittivity was typically 4% off below 20, and 21% above. Our DFT code gives the electrons' response and force constants. A repeat uses VASP. Our own scripts take slopes where runs give only forces or Berry phases, impose symmetry and sum rules, find the modes, and apply Gonze and Lee's formulas."}, "notes": ["Our DFT code calculated the response to a field and the vibrations at Γ by perturbation theory in r²SCAN0, for the relaxed crystal. The force constants come from a coarser k-mesh than usual, and are corrected by the change that r²SCAN shows between the two."], "caution": "Some of these results are doubtful; see the notes after them.", "structure": {"cell": {"a": 5.947, "c": 11.215}, "sites": [["Cd", "4a", 0, 0, 0], ["Ge", "4b", 0, 0, 0.5], ["As", "8d", 0.2804, 0.25, 0.125]], "relaxed_in": "r²SCAN0", "starting_structure": "a calculated one from the Materials Project"}, "values": {"electronic_permittivity": null, "static_permittivity": null, "refractive_index": null, "birefringence": null, "lowest_optical_vibration_at_Γ_in_cm⁻¹": null, "highest_vibration_at_Γ_without_the_longitudinal_shift_in_cm⁻¹": null, "highest_vibration_at_Γ_with_the_longitudinal_shift_in_cm⁻¹": null}, "notes_on_the_results": {"notes": ["This tool's values are printed only as calculated, and are too unsure to count as results. The response to a field didn't converge with the k-points of our usual mesh, nor with those of a finer one.", "Electronic permittivity ε∞, with the ions held: 10.60 in the plane of a and b and 10.84 along c, with a mean of 10.68. Well below the gap and above the vibrations, the mean gives a refractive index of 3.268, and the birefringence is 0.038, with the higher index for a field along c.", "Born charges in e, as means over directions: Cd +2.16 (principal values +1.83, +2.33 and +2.33), Ge +2.00, As −2.08.", "Static permittivity, with the ions free and the cell held: 12.9 in the plane of a and b and 12.7 along c, with a mean of 12.8. Of the 2.14 that the ions add to the mean, 0.56 comes from the vibration at 279 cm⁻¹ (kinetic energy 53% Ge and 47% As), 0.40 from that at 161 cm⁻¹ (45% Cd, 30% Ge and 24% As) and 0.39 from that at 206 cm⁻¹ (74% As and 21% Cd). The lowest vibration that adds 0.1 or more is at 100 cm⁻¹ (38% As, 37% Ge and 26% Cd), and adds 0.15. The polar vibrations' mean frequency, weighted by what each adds and taken over inverse squares, is 190 cm⁻¹. That leaves out those under 100 cm⁻¹, which together add only 0.07.", "Optical vibrations at Γ, without the longitudinal shift, in cm⁻¹: 52* (×2), 77, 78*, 100* (×2), 161* (×2), 190, 198, 200, 200* (×2), 206*, 217, 262, 264* (×2), 279*, 279* (×2). Those marked * are infrared-active. The lowest one's kinetic energy is 63% Cd and 31% As, and the highest one's 53% Ge and 47% As. With the field that a long polar wave brings, the highest frequency in any direction is 292 cm⁻¹."], "on_the_method": {"caveats": ["This tool's values are printed only as calculated, and are too unsure to count as results."]}}, "run_times": {"this_calculation": ["Our DFT code, r²SCAN0 DFPT Γ-point phonons with their ground state (8 atoms, 32 k-points): 8.9 min on 16 vCPUs (Intel Xeon).", "Our DFT code, r²SCAN DFPT Γ-point phonons with their ground state (8 atoms, 32 k-points): 1.9 min on 4 vCPUs (AMD EPYC).", "Our DFT code, r²SCAN DFPT Γ-point phonons with their ground state (8 atoms, 200 k-points): 2.9 min on 16 vCPUs (AMD EPYC).", "Our DFT code, r²SCAN0 single point (8 atoms, 36 k-points): 33 s on 16 vCPUs (AMD EPYC).", "Our DFT code, r²SCAN0 DFPT permittivity and Born charges with their ground state (8 atoms, 36 k-points): 8.2 min on 16 vCPUs (AMD EPYC).", "Our DFT code, r²SCAN0 DFPT permittivity and Born charges with their ground state (8 atoms, 147 k-points): 42 min on 32 vCPUs (Intel Xeon).", "Together these used 28 vCPU-hours."]}}